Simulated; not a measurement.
{"formula": "MgZnSe2", "space_group": "P-4m2", "property": "lattice thermal conductivity", "of": {"temperature_K": 600}, "method": {"name": "the phonons' Boltzmann equation with three-phonon, four-phonon and isotope scattering, and wave-like tunnelling between branches, on forces from r²SCAN+rVV10", "program": "The DFT code, phono3py 4.13 and FourPhonon 1.3, with our own scripts for the force constants", "known_error": "In our test of r²SCAN near 300 K on 44 crystals that are bonded in three dimensions, it lay typically 13% above single crystals' measured values and 50% above polycrystals', and one in ten was off by a factor of 2."}, "notes": ["The conductivity is the ordered model's. Scattering by disorder is left out, so the disordered alloy's may be several times lower, above all where it mixes unlike masses.", "The conductivity is a mean over directions, for the perfect lattice as it is at 0 K, whether or not that survives to this temperature.", "The force constants were fitted to the forces in 128 randomly displaced supercells, with Born charges found by perturbation theory with r²SCAN.", "The strongest bonds set the cubic forces' share, which says little of a loosely held atom.", "The carriers' medians are weighted by the heat that each mode carries, and that of the free path needn't be the product of the other two. These medians follow whichever modes still carry the heat, so more scattering can raise them.", "Branches are counted from the lowest at each wavevector.", "The phonons' mesh has 3,757 wavevectors, and a listed mode's share of the heat is that of all its equivalent wavevectors together. The modes nearest Γ also stand for the longer waves that the mesh misses, so their shares, and those of the lowest frequencies, depend on the mesh. The four-phonon rates are sampled at random, so the lifetime and share of a mode that is scattered mostly that way can be far off.", "Tunnelling between branches is in the conductivity, and is left out of the shares of the heat and of the medians. Tunnelling isn't calculated again for any figure in grains, with one isotope or without four-phonon scattering.", "The grains' walls are taken to scatter every phonon.", "Wavevectors q are in the reciprocal axes of the conventional cell.", "The remaining notes are on the crystal's structure and ground state.", "The gap in r²SCAN+rVV10 is typically 20 to 30% too narrow, by our tests."], "caution": "The crystal's structure or ground state is in some doubt; see the notes after the results.", "values": {"conductivity_W_per_m_K": 6.6, "conductivity_by_axis_W_per_m_K": {"a": 6.8, "b": 6.8, "c": 6.1}, "isotopically_pure_conductivity_W_per_m_K": 6.7, "conductivity_in_100_nm_grains_W_per_m_K": 4.1, "lattice_thermal_diffusivity_mm2_per_s": 3.9, "isochoric_heat_capacity_MJ_per_m3_K": 1.68, "heat_carriers": {"median_free_path_nm": 46, "median_speed_km_per_s": 2.3, "median_lifetime_ps": 19, "percent_of_heat_capacity_that_carries_half_the_heat": 1.8}, "frequency_below_which_heat_is_carried_cm-1": {"50%": 46, "90%": 99}, "percent_of_heat_by_frequency_cm-1": {"0 to 20": 13, "20 to 40": 29, "40 to 60": 25, "60 to 80": 15, "80 to 100": 8, "100 to 120": 3, "120 to 140": 2, "over 140": 5}, "percent_of_heat_by_branch": {"1": 28, "2": 30, "3": 24, "4": 8, "5": 8, "6": 2, "7 to 12": 1}, "modes_that_carry_the_most_heat": [{"branch": 3, "at": "q = (1/17, 0, 0)", "equivalent_wavevectors": 4, "frequency_cm-1": 23, "speed_km_per_s": 4.6, "lifetime_ps": 110, "percent_of_heat": 3.2}, {"branch": 3, "at": "q = (1/17, 0, 1/13)", "equivalent_wavevectors": 8, "frequency_cm-1": 32, "speed_km_per_s": 4.8, "lifetime_ps": 38, "percent_of_heat": 2.0}, {"branch": 2, "at": "q = (0, 0, 1/13)", "equivalent_wavevectors": 2, "frequency_cm-1": 11, "speed_km_per_s": 2.5, "lifetime_ps": 490, "percent_of_heat": 1.9}, {"branch": 1, "at": "q = (0, 0, 1/13)", "equivalent_wavevectors": 2, "frequency_cm-1": 11, "speed_km_per_s": 2.5, "lifetime_ps": 490, "percent_of_heat": 1.9}, {"branch": 3, "at": "q = (1/17, 1/17, 1/13)", "equivalent_wavevectors": 8, "frequency_cm-1": 36, "speed_km_per_s": 4.3, "lifetime_ps": 48, "percent_of_heat": 1.8}, {"branch": 2, "at": "q = (1/17, 0, 1/13)", "equivalent_wavevectors": 8, "frequency_cm-1": 14, "speed_km_per_s": 2.2, "lifetime_ps": 150, "percent_of_heat": 1.6}, {"branch": 2, "at": "q = (1/17, 0, 0)", "equivalent_wavevectors": 4, "frequency_cm-1": 13, "speed_km_per_s": 2.8, "lifetime_ps": 130, "percent_of_heat": 1.4}, {"branch": 3, "at": "q = (1/17, 1/17, 0)", "equivalent_wavevectors": 4, "frequency_cm-1": 28, "speed_km_per_s": 4.1, "lifetime_ps": 67, "percent_of_heat": 1.3}], "heat_capacity_weighted_anharmonic_linewidth_percent_of_frequency": 2.2, "that_linewidth_without_four_phonon_scattering_percent": 0.8, "cubic_forces_at_classical_thermal_displacements_percent_of_harmonic": 29, "four_phonon_percent_of_heat_carrying_phonons_scattering": 29, "tunnelling_percent_of_conductivity": 2}, "structure": {"cell": {"a": 4.08, "c": 5.817}, "sites": [["Mg", "1a", 0, 0, 0], ["Zn", "1c", 0.5, 0.5, 0.5], ["Se", "2g", 0, 0.5, 0.2629]], "relaxed_in": "r²SCAN+rVV10", "starting_structure": "an ordered model of a disordered alloy, made by putting other elements into a structure from the Materials Project or the Crystallography Open Database and relaxing it with the learned potential PET-OMat"}, "ground_state": {"method": "r²SCAN+rVV10", "program": "dft", "energy_above_hull_meV_per_atom": 30, "magnetic_order": "none"}, "notes_on_the_results": {"notes": ["The conductivity would be 49% higher without four-phonon scattering, and 2% lower in the relaxation-time approximation.", "Our own correction for the longest sound waves, which phono3py's mesh samples poorly, gives 8% of the conductivity.", "A separate calculation of its harmonic spectrum, by frozen waves, found no imaginary mode at its own wavevectors.", "The remaining notes are on the crystal's structure and ground state.", "Another structure of this formula, one from Alexandria in space group Pna2_1, lies 6 meV per atom below the crystal."]}, "run_times": {"this_property": ["Drawing of randomly displaced supercells: 1 s on 4 vCPUs (Intel Xeon).", "r²SCAN+rVV10 single point, 44 runs: from 7 s (32 atoms, 2×2×2 k-mesh) to 20 s (32 atoms, 3×3×3 k-mesh) on 16 vCPUs, summing to 8.0 min.", "r²SCAN+rVV10 single point, 88 runs: from 7 s (16 atoms, 2×2×2 k-mesh) to 30 s (28 atoms, 9 k-points) on 4 vCPUs (AMD EPYC), summing to 25 min.", "r²SCAN DFPT permittivity and Born charges with their ground state (4 atoms, 150 k-points, further k-points of its own for the field's response): 29 s on 4 vCPUs (AMD EPYC).", "phono3py and FourPhonon, phonon Boltzmann transport with three-phonon scattering and randomly sampled four-phonon processes, after a fit of force constants to given forces (4 atoms, 3,757 three-phonon q-points): 2.1 min on 16 vCPUs (Intel Xeon).", "Together these used 4.4 vCPU-hours."]}}